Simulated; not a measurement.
{"formula": "Dy3Cu4Ge4", "space_group": "Immm", "property": "optical response and colour of a metal", "method": {"name": "r²SCAN", "program": "our DFT code", "known_error": "In our tests on 21 metals, its reflectance near 633 nm missed the measured one by 4 percentage points in the median, but by 19 to 28 in copper, TiN and AuAl₂, and in an earlier test by 38 in VN."}, "notes": ["The spectrum is that of independent particles, without local fields or spin–orbit coupling. The free electrons' damping isn't calculated, but taken as 0.1 eV. The transitions between bands are smeared by 0.1 eV, and their lifetimes, which would smooth peaks and dips, are left out.", "A reflectance is a flat surface's at normal incidence, and the colour is that of its mirror reflection in daylight. They and ε are means over polarisations. The film is free-standing and has that mean ε, and the sunlight is AM1.5G. The sphere is far smaller than the wavelength, and a value for a range is a mean over photon energy. The dip is the lowest clear local minimum from 390 to 750 nm, and its place is only rough.", "r²SCAN puts the filled d bands of Cu too high, so any transitions from them begin too low, in a true metal by some tenths of an eV. The 4f electrons of Dy are held in the core, so every transition from or to them is missing.", "The lowest plasmon is taken as the first energy at which ε₁ rises through zero with an ε₂ under 2, or under 5 if that zero is sharp. The strongest peak of energy loss can lie far higher. Over 8 eV ε₁ often grazes zero, so the plasmon can be many eV wide, and another zero could have counted. Its energy hasn't been tested against measurement.", "The remaining notes are on the crystal's structure and ground state.", "Dy is calculated as trivalent, with its 4f electrons held in the core, so their moment and levels are left out. Its PAW file is pslibrary's, regenerated with an added f projector that was set by agreement with VASP."], "values": {"unscreened_plasma_energy_of_free_electrons_eV": 3.22, "least_unscreened_plasma_energy_over_polarisations_eV": 2.55, "polarisation_of_plasmon_and_onset": "along a", "lowest_plasmon_eV": 15.89, "interband_onset_eV": null, "reflectance_percent": {"450 nm": 47, "550 nm": 43, "633 nm": 48, "650 nm": 49}, "permittivity_at_633_nm": {"ε1": 6.1, "ε2": 18}, "dip_in_reflectance": {"wavelength_nm": 540, "reflectance_percent": 43}, "interband_ε2": {"0.5 eV": 36, "0.75 eV": 21, "1 eV": 14, "1.25 eV": 14, "1.5 eV": 16, "2 eV": 18, "3 eV": 17, "5 eV": 9.6}, "colour_CIELAB": {"L*": 73, "a*": 4, "b*": -2, "C*": 4}, "sunlight_absorbed_by_an_opaque_piece_percent": 51, "daylight_through_a_10_nm_film_percent": 28, "width_of_hyperbolic_range_eV": 0.0, "absorption_of_a_small_sphere_in_water_um2_per_um3": {"400 to 700 nm": 12, "700 to 1350 nm": 5.1}, "mean_interband_ε2_from_800_to_2500_nm": 18}, "structure": {"cell": {"a": 4.172, "b": 6.606, "c": 13.844}, "sites": [["Dy", "2a", 0, 0, 0], ["Dy", "4j", 0.5, 0, 0.3692], ["Cu", "8l", 0, 0.3111, 0.3313], ["Ge", "4h", 0, 0.1909, 0.5], ["Ge", "4i", 0, 0, 0.2167]], "relaxed_in": "r²SCAN", "starting_structure": "a measured one from the Crystallography Open Database"}, "ground_state": {"method": "r²SCAN", "program": "our DFT code", "energy_above_hull_meV_per_atom": 0, "magnetic_order_without_4f_moments": "none"}, "notes_on_the_results": {"notes": ["The free electrons' plasma energy is 3.22 eV (3.9 along a, 3.0 along b and 2.6 along c). The plasmon is given for light polarised along a, where the crystal conducts best. That polarisation's ε₁ first rises through zero at 1.06 eV, but with an ε₂ of 14 that is too damped to count as a plasmon. The lowest zero that is sharp, or has little loss, is the plasmon at 15.89 eV.", "Up to 8 eV, the mean ε₂ of the transitions between bands has a local peak of 23 at 1.7 eV. For light polarised along a, the ε₂ of the transitions between bands is already over 1 at 0.3 eV, the lowest energy that is looked at, so no onset is given. A clear window, in which it stays under 1 just above the plasmon, is looked for only where the plasmon lies under 5 eV.", "The absorption of a small sphere of it in water has no strong, clear peak between 0.5 and 5 eV, but rises to 53 μm² per μm³ by 5 eV. The sphere's plasmon needs ε₁ near −3.5 and a small ε₂.", "From 0.61 eV to 1.06 eV, ε₁ is negative for one polarisation and positive for another, and that is the widest of several such stretches. But to count as hyperbolic it has to be larger in size than ε₂ in both, and no such range is 0.05 eV wide. Within that stretch it comes nearest at 0.84 eV, where ε is −10 + 19i along a, −4.8 + 20i along b and 8.7 + 17i along c."]}, "run_times": {"this_property": ["Our DFT code, r²SCAN single point with independent-particle optics (11 atoms, 432 k-points, 72 empty bands): 31 min on 4 vCPUs (AMD EPYC)."]}}